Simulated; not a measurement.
{"formula": "La8Te4SeS3", "space_group": "R-3m", "property": "optical response and colour of a metal", "method": {"name": "r²SCAN+rVV10", "program": "dft", "known_error": "In our tests on 21 metals, its reflectance near 633 nm missed the measured one by 4 percentage points in the median, but by 19 to 28 in copper, TiN and AuAl₂, and in an earlier test by 38 in VN."}, "notes": ["The spectrum is that of independent particles, without local fields or spin–orbit coupling. The free electrons' damping isn't calculated, but taken as 0.1 eV. The transitions between bands are smeared by 0.1 eV, and their lifetimes, which would smooth peaks and dips, are left out.", "A reflectance is a flat surface's at normal incidence, and the colour is that of its mirror reflection in daylight. They and ε are means over polarisations. The film is free-standing and has that mean ε, and the sunlight is AM1.5G. The sphere is far smaller than the wavelength, and a value for a range is a mean over photon energy. The dip is the lowest clear local minimum from 390 to 750 nm, and its place is only rough.", "r²SCAN+rVV10 misplaces the f levels of La, so the transitions from or to them are unreliable.", "The lowest plasmon is taken as the first energy at which ε₁ rises through zero with an ε₂ under 2, or under 5 if that zero is sharp. The strongest peak of energy loss can lie far higher. Over 8 eV ε₁ often grazes zero, so the plasmon can be many eV wide, and another zero could have counted. Its energy hasn't been tested against measurement."], "structure": {"cell": {"a": 8.683, "c": 21.847}, "sites": [["La", "6c", 0, 0, 0.2369], ["La", "18h", 0.1628, 0.8372, 0.0954], ["Te", "3a", 0, 0, 0], ["Te", "9e", 0.5, 0, 0], ["Se", "3b", 0, 0, 0.5], ["S", "9d", 0.5, 0, 0.5]], "relaxed_in": "r²SCAN+rVV10", "starting_structure": "a calculated one from the Alexandria database"}, "values": {"unscreened_plasma_energy_of_free_electrons_eV": 2.19, "least_unscreened_plasma_energy_over_polarisations_eV": 1.29, "polarisation_of_plasmon_and_onset": "across c", "lowest_plasmon_eV": 11.04, "interband_onset_eV": null, "reflectance_percent": {"450 nm": 19, "550 nm": 16, "633 nm": 33, "650 nm": 40}, "permittivity_at_633_nm": {"ε1": -0.9, "ε2": 2.9}, "dip_in_reflectance": {"wavelength_nm": 510, "reflectance_percent": 15}, "interband_ε2": {"0.5 eV": 89, "0.75 eV": 32, "1 eV": 30, "1.25 eV": 14, "1.5 eV": 6.7, "2 eV": 2.8, "3 eV": 4.1, "5 eV": 7.5}, "plasmonic_quality_−ε1/ε2_at_633_nm": 0.31, "colour_CIELAB": {"L*": 50, "a*": 18, "b*": 0, "C*": 18}, "sunlight_absorbed_by_an_opaque_piece_percent": 51, "daylight_through_a_10_nm_film_percent": 74, "width_of_hyperbolic_range_eV": 0.16, "absorption_of_a_small_sphere_in_water_um2_per_um3": {"400 to 700 nm": 23, "700 to 1350 nm": 15}, "mean_interband_ε2_from_800_to_2500_nm": 29}, "ground_state": {"method": "r²SCAN+rVV10", "program": "dft", "energy_above_hull_meV_per_atom": 4, "magnetic_order": "none"}, "notes_on_the_results": {"notes": ["The free electrons' plasma energy is 2.19 eV (2.5 across c and 1.3 along c). The plasmon is given for light polarised across c, where the crystal conducts best. That polarisation's ε₁ first rises through zero at 0.28 eV, but with an ε₂ of 85 that is too damped to count as a plasmon. The lowest zero that is sharp, or has little loss, is the plasmon at 11.04 eV.", "Up to 8 eV, the mean ε₂ of the transitions between bands has local peaks of 90 at 0.5 eV and 8.0 at 5.3 eV. For light polarised across c, the ε₂ of the transitions between bands is already over 1 at 0.3 eV, the lowest energy that is looked at, so no onset is given. A clear window, in which it stays under 1 just above the plasmon, is looked for only where the plasmon lies under 5 eV.", "At 633 nm, depending on the polarisation, it reflects 32% across c and 34% along c, a contrast of 2 points.", "Between 0.5 and 5 eV, a small sphere of it in water absorbs with its most prominent peak at 1.81 eV, where its cross-section for each volume is 56 μm² per μm³ and ε is −2.8 + 2.8i for the polarisation that absorbs most. The sphere's plasmon needs ε₁ near −3.5 and a small ε₂.", "From 0.71 eV to 0.87 eV the crystal is hyperbolic: ε₁ is negative for one polarisation and positive for another, and in both larger in size than ε₂. The loss matters least at 0.83 eV, where ε is −36 + 29i across c and 39 + 30i along c. Its lower end is set by the negative ε₁, and just beyond it ε is −51 + 52i across c. Its upper end is set by the positive ε₁, and just beyond it ε is 37 + 40i along c."]}, "run_times": {"this_property": ["r²SCAN+rVV10 single point with independent-particle optics (16 atoms, 5×5×5 k-mesh, 318 bands, k·p interpolation between the k-points): 89 s on 16 vCPUs (AMD EPYC)."]}}